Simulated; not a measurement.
{"formula": "Eu3SnI8", "space_group": "R-3m", "property": "Mössbauer parameters", "of": {"nucleus": "119Sn"}, "method": {"name": "r²SCAN+rVV10", "program": "dft", "known_error": "In our tests its isomer shifts missed 27 measured ones by 0.12 mm/s on average, and its splittings were typically a quarter off, and too large for tin(II)."}, "notes": ["The parameters are for atoms at rest. Velocities are for the γ ray of 23.87 keV. The splitting has the sign of eQVzz, for the excited level's tabulated quadrupole moment Q of −132 mb (Stone, IAEA, INDC(NDS)-0833, 2021).", "The hyperfine field rests on the calculated magnetic order, leaves out its orbital and dipolar parts, and isn't given as a value. At Sb in Pd₂MnSb it was 15% too large (Phys. Rev. C 13, OSTI 7362589).", "The isomer shift is against CaSnO₃ or SnO₂, from the density at the nucleus by a straight line that is fitted to the measured shifts of 27 sites. How well it ranks similar crystals hasn't been tested.", "Spin–orbit coupling is left out, which can move the gradients at and beside Eu, Sn and I. In our tests it moved some heavy elements' by next to nothing, and Bi's in Bi₂Se₃ by over half.", "The gradients are those of the magnetic state, whose order, uneven filling of the orbitals or slight distortion can give a site a gradient or an asymmetry that the structure's symmetry forbids.", "The remaining notes are on the crystal's structure and ground state.", "r²SCAN can make the volume of a compound of divalent Eu 5% too small.", "r²SCAN puts europium's filled 4f states too high, so the real gap may be much wider than r²SCAN's.", "The ground state's two gaps alone don't show whether spin–orbit coupling has inverted the bands.", "With spin–orbit coupling a gap in r²SCAN+rVV10 is usually too narrow, unless the bands are inverted, so it needn't be nearer the real one than the gap without.", "r²SCAN+rVV10 can choose the wrong magnetic order, or give one to a crystal that really has none."], "caution": "The crystal's structure or ground state is in some doubt; see the notes after the results.", "values": {"sites": {"Sn": {"isomer_shift_mm_per_s": 4.06, "quadrupole_splitting_mm_per_s": -0.1, "Vzz_1e21_V_per_m2": 1.24, "asymmetry": 0, "Vzz_axis": "along c", "contact_hyperfine_field_T": null}}}, "structure": {"cell": {"a": 4.6, "c": 84.051}, "sites": [["Eu", "3a", 0, 0, 0], ["Eu", "6c", 0, 0, 0.4173], ["Sn", "3b", 0, 0, 0.5], ["I", "6c", 0, 0, 0.062], ["I", "6c", 0, 0, 0.1453], ["I", "6c", 0, 0, 0.2275], ["I", "6c", 0, 0, 0.3114]], "relaxed_in": "r²SCAN+rVV10", "starting_structure": "a calculated one, made by putting other elements into a structure from the Materials Project or the Crystallography Open Database and relaxing it with the learned potential PET-OMat"}, "ground_state": {"method": "r²SCAN+rVV10", "program": "dft", "energy_above_hull_meV_per_atom": 10, "magnetic_order": "ferromagnetic", "kind_of_order_is_decided_in_this_method": false}, "notes_on_the_results": {"notes": ["At Sn the calculation gives a contact hyperfine field of −0.2 T, counted as positive along the crystal's net spin moment.", "By Löwdin's projections, Sn's valence shell holds 1.98 s and 1.65 p electrons, of which the p orbital along the axis of Vzz holds 0.54 electrons, and the two across it 0.56 each on average. These counts move charge from anions to cations, so they compare only between sites with like neighbours, and to about 0.03 electron. In our tests an imbalance of under 0.2 electron followed the gradient poorly. In a few test crystals an s electron was worth about +3.6 mm/s of shift, and a p electron −0.4.", "The remaining notes are on the crystal's structure and ground state.", "The magnetic order is undecided, since the lowest states are too close to rank with confidence."]}, "run_times": {"this_property": ["r²SCAN+rVV10 single point with electric field gradients (12 atoms, 128 k-points, spin-polarised): 23 s on 16 vCPUs (AMD EPYC).", "r²SCAN+rVV10 single point (12 atoms, 128 k-points, spin-polarised): 26 s on 16 vCPUs (AMD EPYC).", "Together these used 13 vCPU-minutes."]}}